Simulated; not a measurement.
{"formula": "Fe3Pt5", "space_group": "Ibam", "property": "relaxed structure and formation energy", "method": {"name": "r²SCAN", "program": "our DFT code", "known_error": "On magnetic metals in our tests, it missed measured formation enthalpies by 0.08 eV per atom and volumes by 2% on average. Its competing phases and elements may have used any of our builds. Put on one zero, their energies agreed within 0.13 meV per atom in nine of ten, but about one magnetic run in fifty ended in another state."}, "notes": ["A learned potential took the relaxation's first steps, and DFT finished it. No distortion of lower symmetry was looked for, except any that an order of spins or orbitals brings, so the crystal may be unstable against one.", "The values with spin–orbit coupling rest on a further run, with no atom moved and the spins started along c. All the others leave it out. In our tests on six compounds, our DFT code and VASP differed by 0.01 eV per atom on average in the coupling's effect on the formation energy.", "The hull is built from a list of measured and predicted phases of these elements, in the same method. Most of those were relaxed by a learned potential and then loosely by DFT, which in a few left the potential's cell as it was.", "In our tests the cohesive energies of 22 transition metals missed by 0.4 eV per atom on average, and a compound carries its elements' errors in proportion.", "The states at the Fermi level are averaged over about 0.1 eV.", "A label such as Fe1 counts that element's sites, in the structure's order.", "The formation energy is relative to ferromagnetic bcc Fe and fcc Pt.", "r²SCAN puts the magnetic metals Cr, Fe and Co too low in energy beside many of their compounds, so one that has been made can seem unstable, most of all where that element is among its competing phases. In our tests, the formation energies of CoSb, Co₂P, Zr₂Co, HfCo₂, FeGe, FeSi and Cr₃Si lay about 0.1 to 0.2 eV per atom above measured ones, but those of Pt's alloys with Cr or Fe (CrPt₃, FePt, FePt₃ and Fe₃Pt) lay about as far below.", "r²SCAN can give a metal moments that are too large, or that the real one lacks, and can choose the wrong order."], "structure": {"cell": {"a": 5.435, "b": 10.846, "c": 7.816}, "sites": [["Fe", "4a", 0, 0, 0.25], ["Fe", "8j", 0.2296, 0.3645, 0], ["Pt", "4b", 0.5, 0, 0.25], ["Pt", "8g", 0, 0.2449, 0.25], ["Pt", "8j", 0.2263, 0.1112, 0]], "relaxed_in": "r²SCAN", "before_relaxation": {"source": "a calculated one, made by putting other elements into a structure from the Materials Project or the Crystallography Open Database and relaxing it with the learned potential PET-OMat", "space_group": "Ibam", "cell": {"a": 5.463, "b": 10.949, "c": 7.765}, "sites": [["Fe", "4a", 0, 0, 0.25], ["Fe", "8j", 0.2367, 0.3678, 0], ["Pt", "4b", 0.5, 0, 0.25], ["Pt", "8g", 0, 0.2469, 0.25], ["Pt", "8j", 0.2293, 0.1129, 0]]}}, "values": {"formation_energy_eV_per_atom": -0.305, "energy_above_hull_meV_per_atom": 14, "cohesive_energy_eV_per_atom": 5.6, "band_gap_eV": 0.0, "states_at_fermi_level_per_eV_per_atom": 0.52, "unenhanced_sommerfeld_coefficient_mJ_per_K2_per_mol_of_atoms": 1.24, "density_g_per_cm3": 16.48, "volume_Å3_per_atom": 14.4, "magnetic_order": "ferromagnetic", "kind_of_order_is_decided_in_this_method": true, "net_moment_μB_per_formula_unit": 11.8, "formation_energy_with_spin_orbit_eV_per_atom": -0.288, "band_gap_with_spin_orbit_eV": 0.0, "states_at_fermi_level_with_spin_orbit_per_eV_per_atom": 0.53, "dimensions_of_bonding": 3, "is_polar": false, "nearest_neighbours_Å": {"Fe–Pt": 2.6}, "neighbours": {"Fe1": "8 Pt (4 at 2.60, 2 at 2.66 and 2 at 2.72 Å) and 4 Fe at 2.85 Å [cuboctahedron]", "Fe2": "10 Pt at 2.66 to 2.75 Å and 2 Fe at 2.85 Å [cuboctahedron]", "Pt1": "6 Fe (2 at 2.72 and 4 at 2.74 Å) and 6 Pt (4 at 2.74 and 2 at 2.77 Å) [cuboctahedron]", "Pt2": "5 Fe (3 at 2.66 and 2 at 2.72 Å) and 7 Pt at 2.72 to 2.91 Å [cuboctahedron]", "Pt3": "6 Fe at 2.60 to 2.75 Å and 6 Pt (2 at 2.73, 2 at 2.74 and 2 at 2.91 Å) [cuboctahedron]"}, "lowest_mixture_of_other_formulas": [{"formula": "FePt", "space_group": "P4/mmm", "share_of_atoms": 0.5, "formation_energy_eV_per_atom": -0.341, "structure_is_from": "the Materials Project"}, {"formula": "FePt3", "space_group": "Pm-3m", "share_of_atoms": 0.5, "formation_energy_eV_per_atom": -0.297, "structure_is_from": "the Materials Project"}], "energy_above_that_mixture_meV_per_atom": 14}, "notes_on_the_results": {"notes": ["Another structure of this formula, one from Alexandria in space group Cmmm, lies 13 meV per atom below the crystal. That structure has a formation energy of −0.318 eV per atom and 14.3 Å³ per atom, and is listed with 8 atoms in its primitive cell. On its own mesh of k-points, that structure's gap is zero in r²SCAN."]}, "run_times": {"relaxation_and_ground_state": ["The learned potential PET-OMat, first guess at the structure, which DFT may not use (16 atoms): 7 s on 4 vCPUs (Intel Xeon).", "Our DFT code, r²SCAN single point, 15 runs: from 11 s (16 atoms, 192 k-points, light settings) to 4.4 min (32 atoms, 96 k-points, spin-polarised, light settings) on 4 vCPUs, summing to 19 min.", "Our DFT code, r²SCAN single point, 2 runs (32 atoms, 96 k-points, spin-polarised, light settings): 25 to 28 s each on 16 vCPUs (AMD EPYC).", "Our DFT code, r²SCAN single point (16 atoms, 540 k-points, spin-polarised): 4 s on one H100 GPU.", "Our DFT code, r²SCAN relaxation (16 atoms, 192 k-points, spin-polarised, 5 steps): 4 s on one H100 GPU.", "Our DFT code, r²SCAN relaxation, 3 runs (spin-polarised): from 32 s (16 atoms, 540 k-points, 4 steps) to 55 s (32 atoms, 96 k-points, 5 steps) on 16 vCPUs (AMD EPYC), summing to 2.0 min.", "Our DFT code, r²SCAN single point (16 atoms, 192 k-points, spin-polarised, light settings): 4.9 min on 4 vCPUs (AMD EPYC 7R43).", "Our DFT code, r²SCAN single point with band energies (16 atoms, 540 k-points, bands at 169 k-points, spin-polarised): 3.5 min on 4 vCPUs (Intel Xeon Platinum 8488C).", "Our DFT code, r²SCAN single point with density of states (16 atoms, 108 k-points, 864-point k-mesh for the density of states, spin-polarised): 3 s on one H100 GPU.", "Our DFT code, r²SCAN+SOC single point with density of states (16 atoms, 108 k-points, 864-point k-mesh for the density of states): 6.8 min on 16 vCPUs (AMD EPYC).", "Together these used 4.4 vCPU-hours and 12 s of an H100."]}}